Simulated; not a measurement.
{"formula": "MgZr2Rh3", "space_group": "Cmmm", "property": "relaxed structure and formation energy", "method": {"name": "r²SCAN", "program": "dft", "known_error": "On alloys and other crystals with few anions or none in our tests, it missed measured formation enthalpies by 0.05 eV per atom and volumes by 1.5% on average. Its competing phases and elements may have used any of our builds. Put on one zero, their energies agreed within 0.13 meV per atom in nine of ten, but about one magnetic run in fifty ended in another state."}, "notes": ["A learned potential took the relaxation's first steps, and DFT finished it. No distortion of lower symmetry was looked for, except any that an order of spins or orbitals brings, so the crystal may be unstable against one.", "The hull is built from a list of measured and predicted phases of these elements, in the same method. Most of those were relaxed by a learned potential and then loosely by DFT, which in a few left the potential's cell as it was.", "In our tests the cohesive energies of 22 transition metals missed by 0.4 eV per atom on average, and a compound carries its elements' errors in proportion.", "The states at the Fermi level are averaged over about 0.1 eV.", "A label such as Rh1 counts that element's sites, in the structure's order.", "The formation energy is relative to hcp Mg, ω-Zr (lower in r²SCAN than its usual form) and fcc Rh.", "Our list of phases has no other structure of this formula, so none was compared."], "structure": {"cell": {"a": 4.469, "b": 13.416, "c": 3.364}, "sites": [["Mg", "2a", 0, 0, 0], ["Zr", "4i", 0, 0.3398, 0], ["Rh", "2c", 0.5, 0, 0.5], ["Rh", "4j", 0, 0.1711, 0.5]], "relaxed_in": "r²SCAN", "before_relaxation": {"source": "a calculated one from the Alexandria database", "space_group": "Cmmm", "cell": {"a": 4.517, "b": 13.543, "c": 3.368}, "sites": [["Mg", "2a", 0, 0, 0], ["Zr", "4i", 0, 0.3394, 0], ["Rh", "2c", 0.5, 0, 0.5], ["Rh", "4j", 0, 0.1709, 0.5]]}}, "values": {"formation_energy_eV_per_atom": -0.812, "energy_above_hull_meV_per_atom": 44, "cohesive_energy_eV_per_atom": 5.71, "band_gap_eV": 0.0, "states_at_fermi_level_per_eV_per_atom": 0.5, "unenhanced_sommerfeld_coefficient_mJ_per_K2_per_mol_of_atoms": 1.18, "density_g_per_cm3": 8.49, "volume_Å3_per_atom": 16.81, "magnetic_order": "none", "dimensions_of_bonding": 3, "is_polar": false, "nearest_neighbours_Å": {"Zr–Rh": 2.73, "Mg–Rh": 2.8}, "neighbours": {"Mg": "8 Rh (4 at 2.80 and 4 at 2.85 Å) and 4 Zr at 3.10 Å", "Zr": "8 Rh (2 at 2.73, 4 at 2.80 and 2 at 2.82 Å), 2 Mg at 3.10 Å and 4 Zr (2 at 3.29 and 2 at 3.36 Å)", "Rh1": "4 Zr at 2.73 Å, 4 Mg at 2.80 Å and 4 Rh at 3.20 Å", "Rh2": "6 Zr (4 at 2.80 and 2 at 2.82 Å), 2 Mg at 2.85 Å and 4 Rh (2 at 3.08 and 2 at 3.20 Å)"}, "shortest_distances_of_other_pairs_Å": {"Mg–Mg": 3.36}, "lowest_mixture_of_other_formulas": [{"formula": "MgZrRh2", "space_group": "Fm-3m", "share_of_atoms": 0.667, "formation_energy_eV_per_atom": -0.85, "structure_is_from": "the Materials Project"}, {"formula": "ZrRh", "space_group": "Pnma", "share_of_atoms": 0.333, "formation_energy_eV_per_atom": -0.871, "structure_is_from": "the Materials Project"}], "energy_above_that_mixture_meV_per_atom": 44}, "notes_on_the_results": {"notes": ["No lower state came from starting with parallel or opposed spins."]}, "run_times": {"relaxation_and_ground_state": ["The learned potential PET-MAD, first guess at the structure, which DFT may not use (6 atoms): 15 s on 4 vCPUs (AMD EPYC).", "r²SCAN single point, 11 runs: from 8 s (6 atoms, 320 k-points, light settings) to 29 s (12 atoms, 160 k-points, spin-polarised, light settings) on 4 vCPUs (Intel Xeon), summing to 2.9 min.", "r²SCAN relaxation (6 atoms, 384 k-points, 6 steps): 19 s on 4 vCPUs (Intel Xeon).", "r²SCAN relaxation (6 atoms, 864 k-points, 6 steps): 11 s on 16 vCPUs (Intel Xeon).", "r²SCAN single point with band energies (6 atoms, 432 k-points, bands at 358 k-points): 7 s on 16 vCPUs (Intel Xeon).", "Together these used 19 vCPU-minutes."]}}